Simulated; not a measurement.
{"formula": "W5Mo4", "space_group": "C2/m", "property": "optical response and colour of a metal", "method": {"name": "r²SCAN", "program": "dft", "known_error": "In our tests on 21 metals, its reflectance near 633 nm missed the measured one by 4 percentage points in the median, but by 19 to 28 in copper, TiN and AuAl₂, and in an earlier test by 38 in VN."}, "notes": ["The spectrum is that of independent particles, without local fields or spin–orbit coupling. The free electrons' damping isn't calculated, but taken as 0.1 eV. The transitions between bands are smeared by 0.1 eV, and their lifetimes, which would smooth peaks and dips, are left out.", "A reflectance is a flat surface's at normal incidence, and the colour is that of its mirror reflection in daylight. They and ε are means over polarisations. The film is free-standing and has that mean ε, and the sunlight is AM1.5G. The sphere is far smaller than the wavelength, and a value for a range is a mean over photon energy.", "The lowest plasmon is taken as the first energy at which ε₁ rises through zero with an ε₂ under 2, or under 5 if that zero is sharp. The strongest peak of energy loss can lie far higher. Over 8 eV ε₁ often grazes zero, so the plasmon can be many eV wide, and another zero could have counted. Its energy hasn't been tested against measurement."], "structure": {"cell": {"a": 10, "b": 3.159, "c": 9.485, "beta": 108.45}, "sites": [["W", "2a", 0, 0, 0], ["W", "4i", 0.3332, 0, 0.1114], ["W", "4i", 0.3334, 0, 0.4443], ["Mo", "4i", 0.0001, 0, 0.6665], ["Mo", "4i", 0.3335, 0, 0.7776]], "relaxed_in": "r²SCAN", "starting_structure": "a calculated one from the Alexandria database"}, "values": {"unscreened_plasma_energy_of_free_electrons_eV": 7.44, "least_unscreened_plasma_energy_over_polarisations_eV": 7.28, "polarisation_of_plasmon_and_onset": "none, as they are those of the mean ε", "lowest_plasmon_eV": 10.69, "interband_onset_eV": null, "reflectance_percent": {"450 nm": 54, "550 nm": 57, "633 nm": 58, "650 nm": 57}, "permittivity_at_633_nm": {"ε1": 4.8, "ε2": 30}, "interband_ε2": {"0.5 eV": 26, "0.75 eV": 25, "1 eV": 22, "1.25 eV": 18, "1.5 eV": 20, "2 eV": 29, "3 eV": 24, "5 eV": 26}, "colour_CIELAB": {"L*": 80, "a*": 0, "b*": 2, "C*": 2}, "sunlight_absorbed_by_an_opaque_piece_percent": 36, "daylight_through_a_10_nm_film_percent": 16, "width_of_hyperbolic_range_eV": 0.0, "absorption_of_a_small_sphere_in_water_um2_per_um3": {"400 to 700 nm": 9.5, "700 to 1350 nm": 5.2}, "mean_interband_ε2_from_800_to_2500_nm": 21}, "ground_state": {"method": "r²SCAN", "program": "dft", "energy_above_hull_meV_per_atom": 5, "magnetic_order": "none"}, "notes_on_the_results": {"notes": ["The free electrons' plasma energy is 7.44 eV (7.6 at 20° from a, 7.4 along b and 7.3 at 38° from c). The mean ε₁ first rises through zero at 1.49 eV, but with an ε₂ of 21 that is too damped to count as a plasmon. The lowest zero that is sharp, or has little loss, is the plasmon at 10.69 eV.", "Up to 8 eV, the mean ε₂ of the transitions between bands has local peaks of 29 at 2.0 eV and 27 at 5.1 eV. It is already over 1 at 0.3 eV, the lowest energy that is looked at, so no onset is given. A clear window, in which it stays under 1 just above the plasmon, is looked for only where the plasmon lies under 5 eV.", "Between 0.5 and 5 eV, a small sphere of it in water absorbs with its most prominent peak at 1.45 eV, where its cross-section for each volume is 7.4 μm² per μm³ and ε is −2.1 + 20i for the polarisation that absorbs most. By 5 eV that cross-section has risen further, to 20. The sphere's plasmon needs ε₁ near −3.5 and a small ε₂.", "From 3.20 eV to 3.41 eV, ε₁ is negative for one polarisation and positive for another, and that is the widest of several such stretches. But to count as hyperbolic it has to be larger in size than ε₂ in both, and no such range is 0.05 eV wide. Within that stretch it comes nearest at 3.28 eV, where ε is −0.14 + 22i along b and 0.75 + 22i at 51° from c."]}, "run_times": {"this_property": ["r²SCAN single point with independent-particle optics (9 atoms, 480 k-points, 240-point k-mesh for the optics, 155 bands, k·p interpolation between the k-points): 75 s on 16 vCPUs (AMD EPYC)."]}}